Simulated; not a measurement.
{"formula": "PdC10N2H10Cl2", "space_group": "P-1", "property": "refractive index and optical absorption", "method": {"name": "r²SCAN+rVV10 by independent particles, moved to HSE06's gap, without excitons, local fields, phonons or spin–orbit coupling", "program": "dft", "known_error": "In our tests on three crystals of molecules or rare-gas atoms the refractive index was 6 to 9% too high, partly because their relaxed cells are denser than the measured ones."}, "notes": ["If this gap lies between the filled and the empty d levels of Pd, excitations within that shell can absorb light far below it.", "The onsets rest on HSE06's gap, which is too narrow in such crystals, and leave out excitons, which lower a real edge and so take back much of that error, or reverse it. In our two tests, that gap lay 0.3 and 0.4 eV above the measured edge of absorption.", "Coordinates of k are in the reciprocal axes of the conventional cell.", "The remaining notes are on the crystal's structure and ground state.", "In a crystal of molecules, the gap in r²SCAN+rVV10 was typically 35 to 45% narrower than by G₀W₀ in our tests."], "caution": "Some of these results are doubtful; see the notes after them.", "structure": {"cell": {"a": 5.39, "b": 6.747, "c": 7.57, "alpha": 81.91, "beta": 85.27, "gamma": 91.52}, "sites": [["N", "2i", 0.2462, 0.8575, 0.8508], ["H", "2i", 0.0555, 0.9221, 0.6263], ["H", "2i", 0.2241, 0.3872, 0.1124], ["H", "2i", 0.2696, 0.3945, 0.4383], ["H", "2i", 0.3564, 0.7613, 0.4298], ["H", "2i", 0.457, 0.7784, 0.0643], ["Pd", "1a", 0, 0, 0], ["C", "2i", 0.2179, 0.8512, 0.677], ["C", "2i", 0.3795, 0.3197, 0.1768], ["C", "2i", 0.3875, 0.7616, 0.5694], ["C", "2i", 0.4069, 0.3251, 0.3566], ["C", "2i", 0.4435, 0.7726, 0.9233], ["Cl", "2i", 0.0512, 0.2823, 0.7852]], "relaxed_in": "r²SCAN+rVV10", "starting_structure": "a measured one from the Crystallography Open Database"}, "values": {"refractive_index_at_long_wavelengths": 1.84, "electronic_permittivity": 3.38, "refractive_index_at_589_nm": 1.89, "refractive_index_at_589_nm_by_polarisation": {"at 39° from b": 1.68, "at 38° from c": 1.97, "at 52° from a": 2.0}, "birefringence_at_long_wavelengths": 0.29, "birefringence_at_589_nm": 0.315, "abbe_number": 24, "onset_of_direct_absorption_at_1_per_μm_eV": 4.15, "onset_above_band_gap_eV": 0.06, "onset_of_direct_absorption_at_10_per_μm_eV": 4.69, "direct_absorption_at_589_nm_per_μm": 0, "efficiency_of_an_ideal_solar_cell_0.5_μm_thick_by_direct_absorption_percent": 0.0}, "ground_state": {"method": "r²SCAN+rVV10", "program": "dft", "energy_above_hull_meV_per_atom": 235, "magnetic_order": "none"}, "notes_on_the_results": {"notes": ["Every transition is moved up by 1.36 eV, which makes the least direct gap 4.11 eV, as in HSE06. That is also its band gap, to within 0.02 eV.", "The transition across r²SCAN+rVV10's least direct gap, at the zone-boundary point k = (0, 0.5, 0.5), is forbidden or nearly so: its Kane energy 2|p|²/m is under 0.01 eV. The first transition at that point whose mean Kane energy is 1 eV or more lies 1.70 eV higher.", "Some polarisation reaches 1 per μm at 4.13 eV, and at 4.46 eV all of them do, a spread of 0.34 eV. The first polarisation lies at 11° from c and the last at 38° from c, 43° apart. In between, the strongest absorption falls back to 1.3 per μm, at 4.41 eV.", "Up to 11 eV, the mean ε₂, smoothed by 0.1 eV, has peaks of 6.4 at 6.0 eV, 5.9 at 6.6 eV and 1.7 at 9.2 eV.", "Spin–orbit coupling, which is left out, narrows the band gap by 0.06 eV, and may move the onsets by as much."]}, "run_times": {"this_property": ["HSE06 single point with band energies (25 atoms, 40 k-points, bands at 7 k-points): 27 s on 16 vCPUs (AMD EPYC).", "r²SCAN+rVV10 single point with independent-particle optics (25 atoms, 72 k-points, 36-point k-mesh for the optics, 115 bands, k·p interpolation between the k-points): 22 s on 16 vCPUs (AMD EPYC).", "r²SCAN+rVV10 single point with independent-particle optics (25 atoms, 72 k-points, 1 k-point for the optics, 42 empty bands): 16 s on 16 vCPUs (AMD EPYC).", "Together these used 17 vCPU-minutes."]}}